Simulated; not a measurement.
{"formula": "Sc5Ru", "space_group": "C2/m", "property": "Mössbauer parameters", "of": {"nucleus": "99Ru"}, "method": {"name": "r²SCAN", "program": "dft", "known_error": "In our tests its isomer shifts missed 11 measured ones by 0.06 mm/s on average, of a range of 1.9."}, "notes": ["The parameters are for atoms at rest. Velocities are for the γ ray of 89.4 keV. The coupling is eQVzz, for the excited level's tabulated quadrupole moment Q of +231 mb (Stone, IAEA, INDC(NDS)-0833, 2021).", "The hyperfine field rests on the calculated magnetic order, leaves out its orbital and dipolar parts, which can be as large, and isn't given as a value. In our tests on two oxides, with parallel spins, it was 0.9 and 2.9 times the measured one.", "The isomer shift is against Ru metal, from the density at the nucleus by a straight line that is fitted to the measured shifts of 11 sites. Four of those are complex ions, which we calculated in salts of our own choice. We haven't compared this nucleus's calculated couplings with measured ones.", "The gradients are those of the magnetic state, whose order, uneven filling of the orbitals or slight distortion can give a site a gradient or an asymmetry that the structure's symmetry forbids.", "The remaining notes are on the crystal's structure and ground state.", "r²SCAN can give a metal moments that are too large, or that the real one lacks, and can choose the wrong order."], "structure": {"cell": {"a": 11.196, "b": 3.312, "c": 7.728, "beta": 111.51}, "sites": [["Sc", "2a", 0, 0, 0], ["Sc", "4i", 0.3355, 0, 0.2106], ["Sc", "4i", 0.3651, 0, 0.6309], ["Ru", "2c", 0, 0, 0.5]], "relaxed_in": "r²SCAN", "starting_structure": "a calculated one from the Alexandria database"}, "values": {"sites": {"Ru": {"isomer_shift_mm_per_s": 0.05, "quadrupole_coupling_mm_per_s": 0.44, "Vzz_1e21_V_per_m2": 5.69, "asymmetry": 0.72, "Vzz_axis": "at 39° to its shortest bond (to Sc)", "contact_hyperfine_field_T": null}}}, "ground_state": {"method": "r²SCAN", "program": "dft", "energy_above_hull_meV_per_atom": 33, "magnetic_order": "antiferromagnetic"}, "notes_on_the_results": {"notes": ["At Ru the calculation gives a contact hyperfine field of size 1.9 T.", "By Löwdin's projections, Ru's d orbitals hold 7.59 electrons, and dxy + dx²−y² − (dxz + dyz)/2 − dz² is −0.02, with z along the axis of Vzz. These counts move charge from anions to cations, so they compare only between sites with like neighbours, and to about 0.03 electron. A positive imbalance makes Vzz more positive, but uneven p orbitals, which aren't counted, often outweigh it."]}, "run_times": {"this_property": ["r²SCAN single point with electric field gradients (12 atoms, 702 k-points, spin-polarised): 31 min on 32 vCPUs (AMD EPYC).", "r²SCAN single point with electric field gradients (12 atoms, 360 k-points, spin-polarised): 9.2 min on 16 vCPUs (AMD EPYC).", "r²SCAN single point (12 atoms, 400 k-points, spin-polarised): 15 min on 16 vCPUs (AMD EPYC).", "Together these used 23 vCPU-hours."]}}